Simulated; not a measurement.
{"formula": "InN", "space_group": "P6_3mc", "property": "the elastic constants, and the bulk, shear and Young's moduli", "method": {"name": "small strains, starting from the crystal as relaxed in vdW-DF2", "program": "VASP 6.6.1", "run_in": "vdW-DF2", "as_run": ["VASP strained the relaxed crystal, in vdW-DF2."], "in_general": "The cell is strained slightly along each independent direction, its atoms are relaxed, and the elastic constants are read from the stresses, in the ground state's own method and magnetic order. The moduli are Hill's means for a dense polycrystal at 0 K. They say how a perfect crystal gives at first, and nothing of when it yields or breaks. Our DFT code, VASP or ABINIT gives the forces and stresses, and our own scripts fit the constants to them. Outside our DFT code they also relax the atoms, and they correct VASP's stress for its cutoff."}, "notes": ["VASP strained the relaxed crystal, in vdW-DF2."], "structure": {"cell": {"a": 3.652, "c": 5.931}, "sites": [["In", "2b", "1/3", "2/3", 0], ["N", "2b", "1/3", "2/3", 0.3775]], "relaxed_in": "vdW-DF2", "starting_structure": "a measured one from the Crystallography Open Database"}, "values": {"bulk_modulus_in_GPa": 101, "shear_modulus_in_GPa": 51, "Young's_modulus_in_GPa": 131}, "notes_on_the_results": {"notes": ["Elastic constants in GPa (atoms relaxed under strains of about 2%, x along a and y in the plane of a and b): C₁₁ = 176, C₁₂ = 72.8, C₁₃ = 56.5, C₃₃ = 186, C₄₄ = 44.2.", "A polycrystal, by Hill's mean: bulk modulus 101 GPa, shear modulus 50.9 GPa, Young's modulus 131 GPa, Poisson's ratio 0.28."]}, "run_times": {"this_calculation": ["The learned potential PET-OMat, finite-difference Hessian to precondition DFT's relaxation, 4 runs (4 atoms): 7 to 10 s each on 4 vCPUs, summing to 35 s.", "VASP, vdW-DF2 relaxation in a fixed cell for the elastic constants, 4 runs (4 atoms, 5,200 k-points, 3 steps): 2.8 to 16 min each on 16 vCPUs, summing to 35 min.", "Together these used 9.4 vCPU-hours."]}}